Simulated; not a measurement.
{"formula": "BaAc2I8", "space_group": "C2/m", "property": "orbital make-up of the electronic states", "method": {"name": "r²SCAN+rVV10, with Löwdin's projections of the states", "program": "our DFT code", "known_error": "In our tests on 61 crystals, our DFT code and VASP agreed within 0.05 eV on a centre and 1 point on a share nine times in ten, but another choice of orbitals often changes a share by 10 to 60% of itself, and typically moves a centre by 0.1 eV, or by 0.3 for an early metal's d and 0.7 for a metal's p."}, "notes": ["Our DFT code projects the states on free atoms' orbitals, made orthogonal by Löwdin's method, and our own script averages over energy, so counts and shares are approximate.", "A shell's centre is the mean energy of the middle 80% of its filled states, over all its element's atoms, and its marks are the means around their 10% and 90% points. Its count includes its share of the bonds, so a formally empty shell has one too.", "Energies are from the valence-band top, and states are counted down to −12 eV, or −17 for Ba 5p, Ac 6d and I 5p. A shell may have gaps between its marks, so its centre is a mean and needn't be a level. Weight in a distant band can pull a mark far out, and the centre too.", "The shares of the highest filled and the lowest empty state are means over any states that are degenerate with them. Those within 0.3 eV can differ, since a flatter band nearby can outweigh that state.", "The rest of the states lies in shells that aren't named, such as most elements' outer s, or in no orbital, as between the atoms. Most metals' empty p shells aren't projected on, so their neighbours' counts and shares take in part of that weight.", "The empty d shell of Ba is projected on for the shares, and not for the counts.", "The d shells of Ba and Ac are wide enough to take in part of the neighbours' states, so their weight in the filled states can be too high.", "The f shell of Ac is empty in the free atom, so its count is mixed in from other states, and its weight in the filled states depends much on the projection.", "r²SCAN puts the empty f levels of Ac too low, so their share of the lowest empty states can be too high.", "These states are calculated without spin–orbit coupling, which would split Ba 5p and I 5p.", "The remaining notes are on the crystal's structure and ground state.", "The gap of a halide in r²SCAN+rVV10 is typically 25 to 35% too narrow, by our tests.", "With spin–orbit coupling a gap in r²SCAN+rVV10 is usually too narrow, so it needn't be nearer the real one than the gap without."], "structure": {"cell": {"a": 24.046, "b": 4.751, "c": 8.511, "beta": 87.18}, "sites": [["Ba", "2a", 0, 0, 0], ["Ac", "4i", 0.3364, 0, 0.6658], ["I", "4i", 0.1078, 0, 0.5617], ["I", "4i", 0.1456, 0, 0.0461], ["I", "4i", 0.2669, 0, 0.3133], ["I", "4i", 0.4761, 0, 0.7298]], "relaxed_in": "r²SCAN+rVV10", "starting_structure": "a calculated one from the Alexandria database"}, "values": {"filled_shells": {"Ba 5p": {"electrons_per_atom": 6.0, "centre_eV": -12.5, "lower_mark_eV": -12.9, "upper_mark_eV": -11.3}, "Ac 6d": {"electrons_per_atom": 1.8, "centre_eV": null, "lower_mark_eV": null, "upper_mark_eV": -1.0}, "Ac 5f": {"electrons_per_atom": 0.5, "centre_eV": -2.58, "lower_mark_eV": -11.5, "upper_mark_eV": -0.6}, "I 5p": {"electrons_per_atom": 5.4, "centre_eV": -1.55, "lower_mark_eV": -2.7, "upper_mark_eV": -0.5}}, "shares_within_0.3_eV_of_the_valence_band_top_percent": {"I 5p": 95, "Ac 5f": 1, "Ac 6d": 1, "Ba 5d": 1, "the rest": 2}, "shares_within_0.3_eV_of_the_conduction_band_bottom_percent": {"Ac 6d": 69, "I 5p": 10, "Ba 5d": 7, "Ac 5f": 2, "the rest": 12}, "shares_of_the_highest_filled_state_percent": {"I 5p": 97, "Ac 6d": 1, "the rest": 1}, "shares_of_the_lowest_empty_state_percent": {"Ac 6d": 63, "Ba 5d": 14, "I 5p": 9, "Ac 5f": 3, "the rest": 12}}, "ground_state": {"method": "r²SCAN+rVV10", "program": "our DFT code", "energy_above_hull_meV_per_atom": 62, "magnetic_order": "none"}, "notes_on_the_results": {"notes": ["Part of Ac 6d lies far down, among the s bands, which pull its lower mark down to −11.6 eV, and can pull its centre too, which comes out at −3.18 eV, so neither is given as a value.", "The highest energy at which Ba 5p holds most of the states is −12.38 eV, and the next band begins 0.10 eV above that."]}, "run_times": {"this_property": ["Our DFT code, r²SCAN+rVV10 single point with density of states, 2 runs (11 atoms, 108 k-points, 1,008-point k-mesh for the density of states): 3.1 to 3.3 min each on 16 vCPUs (Intel Xeon).", "Of these, the runs added for the analysis of the shells (methods run: r²SCAN+rVV10) used 50 vCPU-minutes.", "Of these, the runs added for the analysis of the band edges (methods run: r²SCAN+rVV10) used 52 vCPU-minutes.", "A calculation may also rest on runs that weren't added for it."]}}